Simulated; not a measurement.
{"formula": "SnBi2As3", "space_group": "I4/mmm", "property": "relaxed structure and formation energy", "method": {"name": "r²SCAN+rVV10", "program": "dft"}, "notes": ["A learned potential took the relaxation's first steps, and DFT finished it. No distortion of lower symmetry was looked for, except any that an order of spins or orbitals brings, so the crystal may be unstable against one.", "The hull is built from a list of measured and predicted phases of these elements, in the same method. Most of those were relaxed by a learned potential and then loosely by DFT, which in a few left the potential's cell as it was.", "Without spin–orbit coupling, which lowers free atoms of Tl, Pb, Bi and Po, the cohesive energy is too high.", "The states at the Fermi level are averaged over about 0.1 eV.", "A label such as As1 counts that element's sites, in the structure's order.", "Our list of phases has no other structure of this formula, so none was compared."], "structure": {"cell": {"a": 4.166, "c": 17.678}, "sites": [["Sn", "2a", 0, 0, 0], ["Bi", "4e", 0, 0, 0.3338], ["As", "2b", 0, 0, 0.5], ["As", "4e", 0, 0, 0.1629]], "relaxed_in": "r²SCAN+rVV10", "before_relaxation": {"source": "a calculated one from the Alexandria database", "space_group": "I4/mmm", "cell": {"a": 4.231, "c": 17.779}, "sites": [["Sn", "2a", 0, 0, 0], ["Bi", "4e", 0, 0, 0.3338], ["As", "2b", 0, 0, 0.5], ["As", "4e", 0, 0, 0.1634]]}}, "values": {"formation_energy_eV_per_atom": -0.01, "energy_above_hull_meV_per_atom": 52, "cohesive_energy_eV_per_atom": 2.97, "band_gap_eV": 0.0, "states_at_fermi_level_per_eV_per_atom": 0.39, "unenhanced_sommerfeld_coefficient_mJ_per_K2_per_mol_of_atoms": 0.91, "density_g_per_cm3": 8.24, "volume_Å3_per_atom": 25.57, "magnetic_order": "none", "formation_energy_with_spin_orbit_eV_per_atom": 0.031, "band_gap_with_spin_orbit_eV": 0.0, "states_at_fermi_level_with_spin_orbit_per_eV_per_atom": 0.53, "dimensions_of_bonding": 3, "is_polar": false, "nearest_neighbours_Å": {"Sn–As": 2.88, "Bi–As": 2.94}, "neighbours": {"Sn": "6 As (2 at 2.88 and 4 at 2.95 Å) [SnAs₆ octahedron]", "Bi": "6 As (1 at 2.94, 4 at 2.95 and 1 at 3.02 Å) [BiAs₆ octahedron]", "As1": "2 Bi at 2.94 Å and 4 Sn at 2.95 Å", "As2": "1 Sn at 2.88 Å and 5 Bi (4 at 2.95 and 1 at 3.02 Å)"}, "lowest_mixture_of_other_formulas": [{"formula": "BiAs", "space_group": "R3m", "share_of_atoms": 0.667, "formation_energy_eV_per_atom": -0.046, "structure_is_by_analogy": true}, {"formula": "SnAs", "space_group": "I4mm", "share_of_atoms": 0.333, "formation_energy_eV_per_atom": -0.094, "structure_is_by_analogy": true}], "energy_above_that_mixture_meV_per_atom": 52}, "notes_on_the_results": {"notes": ["The values with spin–orbit coupling rest on a further run, with no atom moved. All the others leave it out. In our tests on four compounds of Pb, formation energies lay 0.12 eV per atom below measured enthalpies on average without the coupling, and 0.03 below with it. The coupling's change in the states at the Fermi level is only rough, above all near a band's edge, since its tetrahedra aren't corrected for the bands' curvature.", "Through its 6 As, Sn shares edges with 4 Sn and 8 Bi, and corners with 4 Sn (Sn–As–Sn 180°) and 2 Bi. Through its 6 As, Bi shares edges with 4 Sn and 8 Bi, and corners with 1 Sn and 5 Bi (Bi–As–Bi 178 to 180°).", "The formation energy is relative to grey Sn, rhombohedral Bi and grey As.", "No moments survive from a start with parallel spins."], "on_the_method": {"known_error": "On compounds with a large volume per atom in our tests, it missed measured formation enthalpies by 0.06 eV per atom and volumes by 1.7% on average. Its competing phases and elements may have used any of our builds. Put on one zero, their energies agreed within 0.13 meV per atom in nine of ten, but about one magnetic run in fifty ended in another state."}}, "run_times": {"relaxation_and_ground_state": ["The learned potential PET-MAD, first guess at the structure, which DFT may not use (6 atoms): 12 s on 4 vCPUs (AMD EPYC).", "r²SCAN+rVV10 single point, 4 runs (6 atoms): from 6 s (243 k-points, light settings) to 10 s (64 k-points, spin-polarised) on 4 vCPUs (AMD EPYC), summing to 33 s.", "r²SCAN+rVV10 relaxation (6 atoms, 243 k-points, 6 steps): 16 s on 4 vCPUs (AMD EPYC).", "r²SCAN+rVV10 relaxation (6 atoms, 576 k-points, 5 steps): 10 s on 16 vCPUs (AMD EPYC).", "r²SCAN+rVV10 single point with band energies (6 atoms, 400 k-points, bands at 157 k-points): 8 s on 16 vCPUs (AMD EPYC).", "r²SCAN+rVV10 single point with density of states (6 atoms, 147 k-points, 1,176-point k-mesh for the density of states): 16 s on 4 vCPUs (AMD EPYC).", "r²SCAN+rVV10+SOC single point with density of states (6 atoms, 147 k-points, 1,176-point k-mesh for the density of states): 15 s on 16 vCPUs (AMD EPYC).", "Together these used 14 vCPU-minutes."]}}